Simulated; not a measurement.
{"formula": "Rb3Cr(OH)6", "space_group": "R-3c", "property": "lattice thermal conductivity", "of": {"temperature_K": 300}, "method": {"name": "the phonons' Boltzmann equation by relaxation times, with three-phonon and isotope scattering but none by spins, and wave-like tunnelling between branches, on forces from r²SCAN+U", "program": "The DFT code and phono3py 4.13, with our own scripts for the force constants", "known_error": "In our tests near 300 K, some in PBEsol, crystals that were too anharmonic for this method or had imaginary modes came out at 0.3 to 4 times the measured value."}, "notes": ["The crystal is taken as perfectly ordered, and any mixing of its elements on one kind of site, as in a solid solution, would usually lower the conductivity, and greatly if their masses differ widely.", "The forces are those of the antiferromagnetic state that was calculated, at 0 K. Heat that the spins carry is left out, and so is their scattering of phonons. That scattering would lower the lattice's part, above all where the spins are disordered. In our test at 300 K, MnF₂, MnO and MnTe, and NiO and Fe₂O₃ with a U, came out at 0.7 to 1.4 times their measured conductivities, but Cr₂O₃ at 3.4 times.", "Hydrogen's zero-point motion is large, and its effect on the force constants is left out.", "The remaining notes are on the crystal's structure and ground state.", "In our tests on oxides, the gap in r²SCAN with a U missed measured ones by 0.5 eV on average, and was about as often too wide as too narrow.", "r²SCAN+U can choose the wrong magnetic order, or give one to a crystal that really has none."], "caution": "Some of these results are doubtful; see the notes after them.", "structure": {"cell": {"a": 11.123, "c": 11.375}, "sites": [["Rb", "18e", 0.3731, 0, 0.25], ["Cr", "6b", 0, 0, 0], ["O", "36f", 0.0087, 0.1506, 0.3948], ["H", "36f", 0.0552, 0.1447, 0.3255]], "relaxed_in": "r²SCAN+U (U = 1 eV on Cr)", "starting_structure": "a calculated one from the Materials Project"}, "values": {"conductivity_W_per_m_K": null}, "ground_state": {"method": "r²SCAN+U", "program": "dft", "energy_above_hull_meV_per_atom": 0, "magnetic_order": "antiferromagnetic"}, "notes_on_the_results": {"notes": ["The conductivity isn't settled, since the fitted force constants give imaginary phonons, among them one of 28i cm⁻¹ at Γ, moving the atoms mostly perpendicular to c, with 68% of its kinetic energy on Rb, 19% on O and 12% on H, so the crystal may be unstable at 0 K in this method, though the error from the fit or the k-points can be as large in a soft mode.", "With the imaginary modes simply left out, phono3py gives 1.3 W/(m K) at 300 K, as a mean over directions, with principal values from 1.0 to 1.7. That is by relaxation times and tunnelling, and without four-phonon scattering. It may be far off, and counts as no value. In our test in DFT, five real crystals with modes of up to 110i cm⁻¹ came out at 0.3 to 1.9 times their measured conductivities.", "Its harmonic spectrum, by frozen waves, leaves it unsettled whether any mode is imaginary. The lowest came out at 27i cm⁻¹ at Γ.", "The remaining notes are on the crystal's structure and ground state.", "Learned potentials relaxed some other structures of this formula and put them higher, and DFT didn't calculate them, so one may still be lower."]}, "run_times": {"this_property": ["Drawing of randomly displaced supercells: 3 s on 4 vCPUs (AMD EPYC).", "r²SCAN+U single point, 50 runs (spin-polarised): from 13 s (96 atoms, 4 k-points) to 85 s (160 atoms, 2×2×2 k-mesh) on 16 vCPUs (AMD EPYC), summing to 25 min.", "PBEsol+U single point (32 atoms, 3×3×3 k-mesh, spin-polarised): 10 s on 4 vCPUs (AMD EPYC).", "PBEsol+U single point (32 atoms, 5×5×5 k-mesh, spin-polarised): 13 s on 16 vCPUs (AMD EPYC).", "PBEsol+U relaxation (32 atoms, 3×3×3 k-mesh, spin-polarised, 8 steps): 11 s on 16 vCPUs (AMD EPYC).", "PBEsol+U single point with band energies, 2 runs (32 atoms, 5×5×5 k-mesh, spin-polarised): 17 s (bands at 29 k-points) and 23 s (bands at 53 k-points) on 16 vCPUs (AMD EPYC).", "PBEsol+U DFPT permittivity and Born charges with their ground state (32 atoms, 54 k-points, further k-points of its own for the field's response, spin-polarised): 49 s on 16 vCPUs (AMD EPYC).", "phono3py, harmonic phonons, after a fit of force constants to given forces (32 atoms, 225 q-points): 2.2 min on 16 vCPUs (AMD EPYC).", "phono3py, phonon Boltzmann transport by relaxation times with three-phonon scattering, after a fit of force constants to given forces (32 atoms, 225 q-points): 5.4 min on 16 vCPUs (AMD EPYC).", "Together these used 9.3 vCPU-hours."]}}